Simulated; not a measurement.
{"formula": "Ti2FeNiSb2", "space_group": "I-42d", "property": "Bader charges", "method": {"name": "r²SCAN, with Bader's analysis of the density", "program": "our DFT code", "known_error": "In our tests on over 100 crystals, our DFT code's and VASP's mean charges of an element differed by 0.01 e in the median, and by about 0.3 e at most, in perchlorates, where our DFT code's match a calculation with all the electrons."}, "notes": ["A Bader charge is not an oxidation state: in a salt it's usually smaller, and in an alloy it also counts how the atoms share the space.", "Our own script averages the atoms' charges, and gives any maximum of the density on a bond between two like atoms of a non-metal or metalloid to those atoms.", "The values leave out spin–orbit coupling."], "caution": "The crystal's structure or ground state is in some doubt; see the notes after the results.", "values": {"mean_charges_e": {"Ti": 1.35, "Fe": -0.84, "Ni": -0.91, "Sb": -0.47}, "mean_basin_volumes_Å3": {"Ti": 10.9, "Fe": 15.3, "Ni": 15.6, "Sb": 24.4}}, "structure": {"cell": {"a": 5.883, "c": 11.745}, "sites": [["Ti", "8d", 0.2393, 0.25, 0.125], ["Fe", "4a", 0, 0, 0], ["Ni", "4b", 0, 0, 0.5], ["Sb", "8d", 0.7497, 0.25, 0.125]], "relaxed_in": "r²SCAN", "starting_structure": "a calculated one from the Open Quantum Materials Database"}, "ground_state": {"method": "r²SCAN", "program": "our DFT code", "energy_above_hull_meV_per_atom": 0, "magnetic_order": "none"}, "notes_on_the_results": {"notes": ["The remaining notes are on the crystal's structure and ground state.", "Without spin–orbit coupling, a narrow gap in r²SCAN of a compound of Sb, Te, Hg or Tl can be too wide as well as too narrow."]}, "run_times": {"this_property": ["Our DFT code, r²SCAN single point with Bader charges (12 atoms, 200 k-points): 54 s on 4 vCPUs (AMD EPYC)."]}}